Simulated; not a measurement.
{"formula": "ZnTiO3", "space_group": "R-3", "property": "surface energy and band edges", "of": {"face": "(0 0 0 1)", "termination": "Zn, with 3 O at 0.84 Å beneath it as cut"}, "method": {"name": "r²SCAN on a slab, with HSE06 for the band edges that are marked so", "program": "dft", "known_error": "In our tests on ten faces, ionisation energies were on average 0.4 eV off in HSE06 and 0.8 in r²SCAN, and up to 1.1 and 1.7 too low (MgO), and seven faces' affinities 0.3 and 0.4 eV off on average, and up to 0.9 and 1.2; the surface energy is untested."}, "notes": ["The cut breaks 26.9 Zn–O (2.23 Å) bonds per nm², for the two new faces together.", "The slab is bare and stoichiometric. A learned potential (PET-OMat) chose its cut and starting positions, from which r²SCAN relaxed it, with its middle held. A reconstruction may have been missed.", "The remaining notes are on the crystal's structure and ground state.", "In a wide-gap oxide of Ti, V, Nb, Ta, Mo or W, the gap in r²SCAN is typically 0 to 15% below the measured edge of absorption, by our tests."], "caution": "The crystal's structure or ground state is in some doubt; see the notes after the results.", "values": {"surface_energy_J_per_m2": 0.73, "ionisation_energy_eV": 6.55, "electron_affinity_eV": 3.07, "ionisation_energy_hse06_eV": 7.31, "electron_affinity_hse06_eV": 2.54, "gap_at_face_eV": 3.48, "tensile_surface_stress_averaged_over_directions_N_per_m": -2.1, "outer_atoms_move_out_from_slab_middle_A": {"Zn": -0.59}}, "structure": {"cell": {"a": 5.071, "c": 13.872}, "sites": [["Zn", "6c", 0, 0, 0.1393], ["Ti", "6c", 0, 0, 0.3541], ["O", "18f", 0.0164, 0.3702, 0.9209]], "relaxed_in": "r²SCAN", "starting_structure": "a calculated one from the Materials Project", "slab": {"atoms": 50, "thickness_A": 23.1, "surface_cell": {"a": 5.07, "b": 5.07, "gamma": 120.0}}}, "ground_state": {"method": "r²SCAN", "program": "dft", "energy_above_hull_meV_per_atom": 9, "magnetic_order": "none"}, "notes_on_the_results": {"notes": ["The remaining notes are on the crystal's structure and ground state.", "Only estimates put some other structures of this formula higher, so one may still be lower. They rest partly on a stored DFT result in the DFT code's r²SCAN, and partly on structures that a learned potential relaxed, and DFT didn't."]}, "run_times": {"this_property": ["The learned potential PET-OMat, screening and relaxations of candidate slabs, 3 runs (at most 128 atoms): from 51 s (1 face) to 5.0 min (14 faces) on 16 vCPUs, summing to 7.8 min.", "r²SCAN relaxation in a fixed cell, 6 runs (cell with vacuum): from 29 s (50 atoms, 16 k-points, 4 steps) to 6.4 min (60 atoms, 8 k-points, 6 steps) on 16 vCPUs, summing to 16 min.", "r²SCAN single point, 6 runs: from 9 s (10 atoms, 108 k-points) to 46 s (40 atoms, 6 k-points, cell with vacuum) on 4 vCPUs (Intel Xeon), summing to 2.4 min.", "r²SCAN single point, 6 runs (cell with vacuum): from 14 s (60 atoms, 6 k-points) to 56 s (90 atoms, 8 k-points) on 16 vCPUs, summing to 3.4 min.", "r²SCAN single point with band energies, 3 runs (cell with vacuum): from 23 s (50 atoms, 16 k-points, bands at 14 k-points) to 7.0 min (90 atoms, 8 k-points, bands at 22 k-points) on 16 vCPUs (AMD EPYC), summing to 8.2 min.", "r²SCAN single point with band energies (10 atoms, 4×4×4 k-mesh, bands at 1 k-point): 6 s on 4 vCPUs (Intel Xeon).", "HSE06 single point with band energies (10 atoms, 4×4×4 k-mesh, bands at 4 k-points): 30 s on 16 vCPUs (AMD EPYC).", "HSE06 single point, 3 runs (cell with vacuum): from 36 s (30 atoms, 9 k-points) to 18 min (60 atoms, 6 k-points) on 16 vCPUs (AMD EPYC), summing to 22 min.", "Together these used 16 vCPU-hours.", "These runs were for 3 cuts of its faces together."]}}